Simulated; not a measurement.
{"material": "amorphous SiO₂/largely crystalline HfO₂ with an oxide layer of 75% B and 25% Lu", "family": "dipole layers between amorphous silica and largely crystalline hafnia", "design": {"dopant": "Lu", "codopant": "B", "share": 75}, "added_cations_1e14_per_cm2": {"B": 5.44, "Lu": 1.81}, "method": "Learned potentials made this structure. NEP89 quenched the two films, and PET-MAD relaxed them, and then, with every mass set to 25 u, melted the middle of the stack at 5000 K, held it at 3200 K for 4.5 ps, cooled it to 1400 K in 9 ps and then to 100 K, and relaxed it. r²SCAN at 500 eV (PAW, Γ point, dipole correction) then relaxed it for up to 12 steps, towards 0.12 eV/Å. Atoms tagged 0 stayed where the potentials put them, and those tagged 2 moved as one body. The undoped stacks' and crystalline oxides' values were calculated beforehand in the DFT code, with the same PAW files. A threshold shift is the vacuum step of a blank, which is the same stack with a layer of HfO₂, less this stack's.", "check_against_measurements": "This method missed its check: for six elements, differences between mean shifts were 0.32 V off, where 0.25 was allowed and predicting no change gives 0.44. That supports a large change's direction, and not its size. The other quantities are unchecked. No measured shift was compared for B. No measured shift was compared for Lu.", "limits": "There is no silicon channel, gate metal or fixed charge, and the layer was put at the interface by hand. The potentials have no explicit long-range electrostatics. PET-MAD's energies favour large dipoles more than r²SCAN's do, so it probably exaggerates differences between layers. The slab's free faces can set its gap. The melt's height is fixed by an assumed volume for each oxide, which the added thickness mostly repeats.", "note": "This is one small glass. Its step scatters from glass to glass by 0.6 to 1.2 V, depending on the layer, so only the mean of many is a prediction. A state's shares are as the DFT code divides it among the atoms, and another division would give other shares.", "zero_of_the_shifts": "The blank only adds HfO₂ to HfO₂, which should shift nothing, yet its vacuum step lies 0.26 ± 0.05 V from that of the stack with no layer, for an unknown cause. So the zero of these shifts is unsure by about that much, and those from the blank were mostly more negative than the measured ones. This layer's mean shift is negative from the blank and positive from the stack with no layer, so the calculation doesn't show which way it moves a threshold.", "threshold_shift_of_all_cells_V": {"mean": -0.133, "standard_error": 0.079, "cells": 128, "mean_from_the_stack_with_no_layer": 0.132}, "r2SCAN": {"vacuum_step_hafnia_less_silica_eV": -1.912, "slab_gap_eV": 4.021, "highest_filled_state_shares": {"O": 0.92, "Si": 0.02, "Hf": 0.0, "B": 0.02, "Lu": 0.04}, "lowest_empty_state_shares": {"O": 0.39, "Si": 0.0, "Hf": 0.6, "B": 0.0, "Lu": 0.0}, "threshold_shift_V": 0.543, "largest_force_left_eV_per_angstrom": 0.427, "dopants": {"B": {"effective_coordination_number": 2.96, "oxygen_bond_angstrom": 1.371, "share_of_its_oxygens_on_Si": 0.28, "share_of_its_oxygens_on_Hf": 0.56}, "Lu": {"effective_coordination_number": 4.8, "oxygen_bond_angstrom": 2.202, "share_of_its_oxygens_on_Si": 0.22, "share_of_its_oxygens_on_Hf": 0.67}}, "Si_O_Si_bridges": 43, "oxygens_on_one_Si": 10, "O_O_bonds": 0}, "structure_from_the_learned_potentials": {"cell_angstrom": [10.5, 10.5, 28.0], "elements": "O O Si O O O O Si Si O O Si O O O Si O O Si Si Si O O Si O O O Si O O Si Si O O O O O Si Si O O O Si Si O O Si O O Si O O O O O O O O O Si O Si Si O O O O Si Si O O Si Hf O O O Hf Hf O O O Hf O Hf O Hf Hf O O Hf Hf O O O O Hf O O O O Hf Hf O Hf Hf O O O O O O O O O Hf Hf Hf Hf O O O O O Hf O O Hf O O O O Hf O O O Hf Hf O O O Hf O O O B O O O O O O B B O O B O O O B O B Lu Lu", "tags": "10001011101011000110110111110011001110110101000100010101111001010000100011221212111121222222212221121212211211221112122212211111111212221122122111111111111111111111", "positions_angstrom": [[8.169, 2.538, 12.381], [0.514, 7.755, 7.806], [7.578, 5.099, 5.844], [5.448, 2.96, 7.198], [10.479, 9.142, 9.923], [6.96, 9.418, 5.627], [8.923, 5.155, 12.301], [0.614, 1.654, 11.519], [2.765, 0.469, 9.424], [1.35, 4.02, 5.26], [4.983, 8.872, 12.481], [0.034, 3.964, 6.244], [1.622, 1.412, 10.217], [1.551, 6.364, 15.935], [3.249, 5.728, 5.49], [6.077, 6.374, 8.098], [7.47, 6.648, 5.27], [9.896, 6.476, 9.57], [9.474, 10.396, 9.8], [3.808, 7.034, 6.254], [6.814, 2.36, 11.526], [7.234, 6.999, 13.354], [5.039, 7.69, 5.425], [8.723, 6.652, 12.883], [1.107, 7.374, 11.376], [8.047, 9.668, 9.845], [6.59, 1.128, 10.511], [5.526, 4.7, 10.406], [6.71, 7.757, 7.531], [0.316, 5.029, 7.436], [6.636, 10.356, 9.512], [0.807, 0.982, 14.548], [4.504, 6.445, 7.628], [2.979, 3.756, 7.331], [9.779, 0.846, 11.064], [3.422, 10.23, 10.71], [0.117, 3.173, 11.92], [4.164, 3.02, 8.155], [9.28, 3.652, 12.751], [9.022, 7.735, 11.695], [4.05, 3.232, 5.007], [1.947, 6.023, 9.281], [5.555, 2.891, 5.592], [10.211, 7.691, 10.624], [9.461, 0.794, 8.438], [3.743, 1.508, 8.564], [9.966, 0.881, 6.908], [5.549, 9.219, 9.848], [0.534, 10.145, 6.596], [2.902, 4.169, 5.74], [2.411, 9.718, 8.335], [6.074, 6.043, 9.668], [6.595, 4.036, 5.08], [6.756, 3.688, 10.62], [0.008, 2.388, 6.632], [3.669, 4.44, 13.78], [3.633, 7.566, 10.613], [2.654, 5.382, 11.832], [0.516, 0.209, 17.446], [0.559, 6.25, 8.446], [9.084, 4.483, 5.678], [4.401, 8.946, 10.978], [1.488, 8.949, 7.25], [4.444, 3.92, 9.473], [8.576, 0.774, 6.098], [6.12, 1.372, 5.417], [6.996, 5.216, 7.379], [7.029, 0.372, 6.353], [2.374, 6.564, 10.774], [2.605, 8.134, 6.364], [6.599, 0.377, 7.977], [6.583, 7.89, 5.906], [1.662, 1.798, 17.624], [2.848, 8.854, 19.278], [6.548, 5.48, 22.985], [1.629, 0.232, 21.179], [4.408, 3.592, 18.766], [2.74, 8.979, 21.461], [4.966, 5.033, 11.872], [9.406, 3.73, 20.98], [5.605, 1.933, 19.131], [1.742, 5.338, 17.669], [5.792, 0.263, 17.12], [9.637, 3.59, 18.69], [4.105, 1.982, 22.949], [4.52, 7.122, 18.802], [0.153, 0.228, 22.566], [4.159, 0.232, 20.985], [9.354, 1.981, 22.94], [2.743, 1.981, 21.47], [7.99, 5.479, 21.457], [9.352, 5.484, 22.936], [6.549, 8.975, 22.985], [3.548, 6.748, 17.093], [1.296, 1.98, 22.993], [5.404, 0.226, 22.57], [4.156, 3.729, 20.986], [0.404, 9.072, 19.475], [8.146, 9.016, 15.182], [6.875, 3.727, 21.178], [7.145, 8.973, 17.142], [5.403, 7.226, 22.563], [6.609, 0.273, 13.603], [5.404, 3.728, 22.571], [7.991, 1.978, 21.463], [0.603, 3.629, 17.275], [5.66, 5.302, 19.081], [1.626, 3.73, 21.18], [3.23, 0.423, 17.406], [5.392, 8.934, 18.757], [9.403, 7.228, 20.974], [6.876, 0.228, 21.176], [6.547, 6.969, 17.848], [2.719, 8.415, 15.535], [6.497, 8.769, 13.838], [0.151, 3.729, 22.568], [10.015, 8.365, 15.354], [2.74, 5.481, 21.463], [1.295, 5.482, 22.987], [9.407, 0.233, 20.978], [8.298, 8.933, 19.298], [4.154, 7.227, 20.979], [6.548, 1.976, 22.989], [4.497, 0.246, 18.886], [0.238, 2.007, 19.182], [9.959, 1.683, 15.17], [9.629, 0.211, 18.848], [5.535, 3.228, 16.928], [3.072, 5.422, 19.299], [2.04, 1.656, 15.433], [4.636, 1.247, 14.507], [0.151, 7.229, 22.56], [8.236, 0.199, 17.382], [1.622, 7.23, 21.168], [4.106, 8.977, 22.935], [7.99, 8.978, 21.455], [6.963, 1.882, 17.529], [1.243, 7.438, 18.202], [6.874, 7.229, 21.168], [1.297, 8.976, 22.985], [9.751, 7.326, 18.938], [9.355, 8.98, 22.931], [4.104, 5.482, 22.941], [3.05, 3.712, 17.234], [6.838, 5.904, 18.634], [5.654, 8.65, 15.633], [0.533, 9.906, 14.706], [0.079, 5.409, 18.936], [8.608, 3.014, 16.674], [5.627, 2.24, 12.643], [1.189, 1.16, 12.961], [1.555, 8.533, 18.933], [9.295, 2.844, 15.426], [3.007, 2.041, 19.308], [9.257, 3.76, 14.41], [5.649, 1.216, 13.562], [8.072, 5.564, 19.137], [9.142, 7.824, 17.128], [8.196, 2.092, 19.21], [3.756, 4.938, 12.536], [9.789, 6.962, 14.065], [2.624, 7.229, 16.098], [3.896, 3.106, 15.28], [4.004, 10.051, 15.678]]}, "structure_after_r2SCAN": {"cell_angstrom": [10.5, 10.5, 28.0], "elements": "O O Si O O O O Si Si O O Si O O O Si O O Si Si Si O O Si O O O Si O O Si Si O O O O O Si Si O O O Si Si O O Si O O Si O O O O O O O O O Si O Si Si O O O O Si Si O O Si Hf O O O Hf Hf O O O Hf O Hf O Hf Hf O O Hf Hf O O O O Hf O O O O Hf Hf O Hf Hf O O O O O O O O O Hf Hf Hf Hf O O O O O Hf O O Hf O O O O Hf O O O Hf Hf O O O Hf O O O B O O O O O O B B O O B O O O B O B Lu Lu", "tags": "10001011101011000110110111110011001110110101000100010101111001010000100011221212111121222222212221121212211211221112122212211111111212221122122111111111111111111111", "positions_angstrom": [[8.243, 2.514, 12.306], [0.514, 7.755, 7.806], [7.578, 5.099, 5.844], [5.448, 2.96, 7.198], [10.404, 9.128, 9.853], [6.96, 9.418, 5.627], [9.034, 5.11, 12.141], [0.621, 1.715, 11.195], [2.728, 0.487, 9.339], [1.35, 4.02, 5.26], [4.623, 8.83, 12.559], [0.034, 3.964, 6.244], [1.519, 1.469, 9.86], [1.68, 5.414, 15.32], [3.249, 5.728, 5.49], [6.077, 6.374, 8.098], [7.47, 6.648, 5.27], [9.878, 6.463, 9.55], [9.412, 10.385, 9.774], [3.808, 7.034, 6.254], [6.847, 2.397, 11.522], [7.228, 6.708, 13.177], [5.039, 7.69, 5.425], [8.779, 6.558, 12.781], [1.068, 7.417, 11.326], [7.967, 9.714, 9.891], [6.534, 1.292, 10.394], [5.514, 4.749, 10.411], [6.71, 7.757, 7.531], [0.316, 5.029, 7.436], [6.578, 10.428, 9.532], [0.924, 0.731, 13.956], [4.504, 6.445, 7.628], [2.979, 3.756, 7.331], [9.781, 0.831, 11.016], [3.273, 10.292, 10.708], [0.144, 3.216, 11.577], [4.164, 3.02, 8.155], [9.4, 3.619, 12.557], [8.964, 7.735, 11.647], [4.05, 3.232, 5.007], [1.94, 6.01, 9.266], [5.555, 2.891, 5.592], [10.164, 7.699, 10.583], [9.461, 0.794, 8.438], [3.743, 1.508, 8.564], [9.966, 0.881, 6.908], [5.481, 9.331, 9.99], [0.534, 10.145, 6.596], [2.902, 4.169, 5.74], [2.411, 9.718, 8.335], [6.081, 6.076, 9.67], [6.595, 4.036, 5.08], [6.756, 3.798, 10.749], [0.008, 2.388, 6.632], [3.583, 4.104, 13.517], [3.564, 7.6, 10.538], [2.54, 5.392, 11.812], [0.552, -0.637, 16.688], [0.559, 6.25, 8.446], [9.084, 4.483, 5.678], [4.23, 8.997, 10.984], [1.488, 8.949, 7.25], [4.481, 3.909, 9.473], [8.576, 0.774, 6.098], [6.12, 1.372, 5.417], [6.996, 5.216, 7.379], [7.029, 0.372, 6.353], [2.324, 6.581, 10.748], [2.605, 8.134, 6.364], [6.599, 0.377, 7.977], [6.583, 7.89, 5.906], [1.782, 1.021, 17.02], [2.86, 8.073, 18.656], [6.579, 4.804, 22.377], [1.66, -0.444, 20.571], [4.493, 2.99, 18.201], [2.771, 8.303, 20.853], [4.854, 5.135, 11.811], [9.436, 3.054, 20.373], [5.658, 1.364, 18.62], [1.783, 4.587, 17.085], [5.97, -0.292, 16.749], [9.757, 2.848, 18.161], [4.136, 1.306, 22.341], [4.49, 6.529, 18.164], [0.184, -0.448, 21.958], [4.19, -0.444, 20.377], [9.385, 1.305, 22.332], [2.774, 1.305, 20.862], [8.02, 4.803, 20.849], [9.383, 4.808, 22.328], [6.58, 8.299, 22.378], [3.554, 6.245, 16.439], [1.327, 1.304, 22.385], [5.435, -0.45, 21.962], [4.187, 3.053, 20.378], [0.444, 8.333, 18.876], [8.134, 8.8, 14.75], [6.906, 3.051, 20.57], [7.14, 8.446, 16.702], [5.434, 6.551, 21.956], [6.767, -0.016, 12.927], [5.434, 3.052, 21.963], [8.022, 1.303, 20.855], [0.723, 2.848, 16.749], [5.682, 4.718, 18.463], [1.657, 3.054, 20.572], [3.324, -0.352, 16.733], [5.43, 8.307, 18.257], [9.434, 6.552, 20.366], [6.907, -0.448, 20.568], [6.555, 6.384, 17.199], [2.215, 7.724, 15.041], [6.552, 8.524, 13.497], [0.182, 3.053, 21.961], [10.128, 8.421, 15.038], [2.77, 4.805, 20.855], [1.326, 4.806, 22.379], [9.438, -0.443, 20.37], [8.275, 8.289, 18.74], [4.185, 6.551, 20.371], [6.579, 1.3, 22.382], [4.568, -0.366, 18.256], [0.33, 1.171, 18.545], [10.073, 1.347, 14.643], [9.732, -0.555, 18.269], [5.68, 2.689, 16.418], [3.112, 4.774, 18.692], [2.192, 1.104, 14.927], [4.806, 0.602, 14.185], [0.182, 6.553, 21.953], [8.366, -0.345, 16.872], [1.653, 6.554, 20.561], [4.137, 8.301, 22.328], [8.02, 8.302, 20.847], [7.055, 1.325, 17.058], [1.215, 6.689, 17.562], [6.904, 6.553, 20.56], [1.328, 8.3, 22.378], [9.718, 6.608, 18.301], [9.386, 8.304, 22.323], [4.135, 4.806, 22.333], [3.159, 3.026, 16.675], [6.843, 5.333, 18.005], [5.544, 8.282, 15.158], [0.671, 9.658, 13.85], [0.071, 4.696, 18.314], [8.715, 2.522, 16.241], [5.734, 2.13, 12.72], [1.421, 1.258, 12.515], [1.57, 7.758, 18.311], [9.479, 2.516, 15.042], [3.068, 1.319, 18.682], [9.553, 3.595, 14.206], [5.791, 0.835, 13.261], [8.07, 5.008, 18.528], [9.173, 7.441, 16.615], [8.262, 1.476, 18.704], [3.646, 4.839, 12.416], [9.882, 6.871, 13.912], [2.475, 6.498, 15.518], [4.119, 2.574, 14.751], [3.636, 9.297, 14.756]]}, "run_times": ["melt and quench of 2 cells with the learned potential PET-MAD, 64 runs (164 atoms): 1,990 to 3,538 s each on 4 vCPUs (AMD EPYC, Intel Xeon).", "r²SCAN relaxation, 128 runs (164 atoms): 103 to 1,039 s each on 16 vCPUs (AMD EPYC, Intel Xeon).", "HSE06 single point, 4 runs (164 atoms): 439 to 869 s each on 16 vCPUs (AMD EPYC, Intel Xeon)."]}